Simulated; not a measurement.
{"formula": "Ba3Mg2Ga2", "space_group": "Pbcm", "property": "relaxed structure and formation energy", "method": {"name": "r²SCAN", "program": "dft", "known_error": "On alloys and other crystals with few anions or none in our tests, it missed measured formation enthalpies by 0.05 eV per atom and volumes by 1.5% on average. Its competing phases and elements may have used any of our builds. Put on one zero, their energies agreed within 0.13 meV per atom in nine of ten, but about one magnetic run in fifty ended in another state."}, "notes": ["DFT took every step of the relaxation. No distortion of lower symmetry was looked for, except any that an order of spins or orbitals brings, so the crystal may be unstable against one.", "The hull is built from a list of measured and predicted phases of these elements, in the same method. Most of those were relaxed by a learned potential and then loosely by DFT, which in a few left the potential's cell as it was.", "The states at the Fermi level are averaged over about 0.1 eV.", "A label such as Ba1 counts that element's sites, in the structure's order.", "The formation energy is relative to bcc Ba, hcp Mg and α-Ga.", "Our list of phases has no other structure of this formula, so none was compared."], "caution": "Some of these results are doubtful; see the notes after them.", "structure": {"cell": {"a": 7.077, "b": 8.7, "c": 15.568}, "sites": [["Ba", "4d", 0.1539, 0.2376, 0.25], ["Ba", "8e", 0.4073, 0.592, 0.1096], ["Mg", "8e", 0.0979, 0.5579, 0.581], ["Ga", "4c", 0.1705, 0.25, 0], ["Ga", "4d", 0.2989, 0.869, 0.25]], "relaxed_in": "r²SCAN", "before_relaxation": {"source": "a calculated one from the Alexandria database", "space_group": "Pbcm", "cell": {"a": 7.037, "b": 8.816, "c": 15.669}, "sites": [["Ba", "4d", 0.1481, 0.2402, 0.25], ["Ba", "8e", 0.4055, 0.5965, 0.1099], ["Mg", "8e", 0.0998, 0.5545, 0.5815], ["Ga", "4c", 0.17, 0.25, 0], ["Ga", "4d", 0.3051, 0.8738, 0.25]]}}, "values": {"formation_energy_eV_per_atom": -0.278, "energy_above_hull_meV_per_atom": 52, "cohesive_energy_eV_per_atom": 2.45, "band_gap_eV": 0.0, "states_at_fermi_level_per_eV_per_atom": 0.37, "unenhanced_sommerfeld_coefficient_mJ_per_K2_per_mol_of_atoms": 0.88, "density_g_per_cm3": 4.16, "volume_Å3_per_atom": 34.23, "magnetic_order": "ferrimagnetic", "kind_of_order_is_decided_in_this_method": true, "net_moment_μB_per_formula_unit": 0.02, "dimensions_of_bonding": 3, "is_polar": false, "nearest_neighbours_Å": {"Mg–Ga": 2.83, "Ba–Ga": 3.34}, "neighbours": {"Ba1": "5 Ga (2 at 3.37 to 3.40 and 3 at 3.90 to 4.04 Å), 4 Mg (2 at 3.64 and 2 at 3.70 Å) and 4 Ba (2 at 4.00 and 2 at 4.18 Å)", "Ba2": "4 Ga at 3.34 to 3.82 Å, 4 Mg at 3.70 to 3.83 Å and 3 Ba (1 at 3.99, 1 at 4.00 and 1 at 4.18 Å)", "Mg": "3 Ga (1 at 2.83, 1 at 3.00 and 1 at 3.06 Å), 1 Mg at 3.05 Å and 6 Ba at 3.64 to 3.83 Å", "Ga1": "4 Mg (2 at 2.83 and 2 at 3.00 Å) and 6 Ba (2 at 3.71, 2 at 3.82 and 2 at 3.90 Å)", "Ga2": "2 Mg at 3.06 Å and 7 Ba (6 at 3.34 to 3.59 and 1 at 4.04 Å)"}, "lowest_mixture_of_other_formulas": [{"formula": "Ba2MgGa", "space_group": "Cmcm", "share_of_atoms": 0.571, "formation_energy_eV_per_atom": -0.299, "structure_is_from": "Alexandria"}, {"formula": "BaMgGa", "space_group": "P4/nmm", "share_of_atoms": 0.429, "formation_energy_eV_per_atom": -0.372, "structure_is_from": "OQMD"}], "energy_above_that_mixture_meV_per_atom": 52}, "notes_on_the_results": {"notes": ["Started from a learned potential's guess instead, DFT ends with 12 of the 28 atoms over 0.15 Å from the places that are given, by up to 0.16 Å for Ba, in a cell that is strained by up to 3%. That is 11 meV higher for all 28 atoms together.", "DFT often gives a metal weak moments that the real one lacks, so this one's may not be real."]}, "run_times": {"relaxation_and_ground_state": ["The learned potential PET-MAD, first guess at the structure, which DFT may not use (28 atoms): 13 s on 4 vCPUs (AMD EPYC).", "r²SCAN single point, 2 runs (28 atoms, 12 k-points, spin-polarised): 1.9 min each on 4 vCPUs (Intel Xeon).", "r²SCAN single point, 36 runs: from 13 s (28 atoms, 48 k-points, light settings) to 6.2 min (56 atoms, 32 k-points, spin-polarised, light settings) on 16 vCPUs, summing to 70 min.", "r²SCAN relaxation, 6 runs (28 atoms): from 38 s (48 k-points, 6 steps) to 4.1 min (48 k-points, spin-polarised, 7 steps) on 16 vCPUs, summing to 11 min.", "r²SCAN single point with band energies, 2 runs (28 atoms, 108 k-points, spin-polarised): 3.2 min (bands at 86 k-points) and 4.0 min (bands at 33 k-points) on 16 vCPUs (Intel Xeon).", "Together these used 24 vCPU-hours."]}}